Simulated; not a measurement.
{"formula": "Ga7AlAs8", "space_group": "F-43m", "property": "a dopant's or impurity's charge states, levels and formation energy", "of": {"defect": "Gd on Ga's site", "site": ["Ga", "24g", 0.0002, 0.25, 0.25]}, "series": ["Guests on Ga's site in Ga7AlAs8 (F-43m)", "Gd on Ga's site in different crystals"], "results": {"r²SCAN": {"method": {"name": "r²SCAN supercell at one k-point, searched from several starting structures in PBEsol, corrected for its size, and set against HSE06's band edges, with the energies of the states that are stable or nearly so from a larger supercell of 128 atoms at four k-points, with the 4f electrons of Gd held in the core, as many as Gd³⁺ has", "program": "VASP 6.6.1 for the supercells and the alignment of the band edges, and our DFT code for the host's permittivities, gap in HSE06 and competing phases, with our own scripts for the search, the relaxations and the size correction", "known_error": "As it's run here, against 16 measured levels of s and p elements on a site (12 in Si or Ge), this method was 0.09 eV off on average, or 7% of the gap (34% at worst), where guessing mid-gap is 31% off. That passed our mark. It gave no value for 2 more. The tests of the method as it's run here weren't blind: the calculation, and our rules for which values count, were refined after results on those cases had been seen, though nothing was fitted to them. Any level at which the 4f shell of Gd gains or loses an electron is missing, and so is any charge that needs one. Formation energies were checked only for 8 interstitial 3d metals in Si, and were 0.43 eV (16%) from measured ones on average, and mostly too low.", "formation_energies": "They are VASP's, all raised by 0.02 eV, which is our DFT code's difference from it on single points at a charge of 0, each with its own elements. That is because VASP's PAW files here are lighter."}, "values": {"host_band_gap_in_HSE06_eV": 1.48, "stable_charges": [0], "transition_levels": [], "formation_energy_with_fermi_level_at_valence_band_top_eV": {"+2": 3.17, "0": 2.42}, "formation_energy_with_fermi_level_in_mid_gap_eV": 2.42, "growth_for_these_energies": {"favours_the_defect": "most", "chemical_potentials_from_elements_at_0_K_eV": {"Gd": -3.61, "Ga": -0.9}, "in_equilibrium_with": ["solid GaAs from the Materials Project", "solid GdAs from the Materials Project"]}}, "bader_charges": {"method": "Bader's partition of r²SCAN's density in our DFT code, on VASP's structures and spins, in units of e. They are usually much smaller than formal charges.", "by_the_cell's_charge": {"0": {"guest": 1.65, "atom_that_it_replaces": 0.77, "nearest_neighbours": [{"element": "As", "count": 4, "mean_charge": -1.18, "in_the_perfect_crystal": -0.94}]}}}, "second_code": {"method": "Our DFT code repeated the stable states in r²SCAN as single points on VASP's structures and spins, with its own PAW files and its own energies of the elements. It then searched each for a lower electronic state, with the spin free and the atoms held. The structures, the band edges, any change in a larger supercell and any hydrogen-like estimate are taken from the first calculation, so those aren't checked.", "formation_energy_from_the_elements_in_mid_gap": {"VASP_eV": -0.3, "dft_eV": -0.29, "difference_as_percent": 5.9}, "search_by_charge": {"0": "It found no state more than 0.05 eV lower."}}}, "HSE06": {"method": {"name": "HSE06 supercell at one k-point, with the atoms relaxed from where r²SCAN left them after a search in PBEsol, and corrected for its size, with r²SCAN's changes of energy in a larger supercell of 128 atoms at four k-points, with the 4f electrons of Gd held in the core, as many as Gd³⁺ has", "program": "Our DFT code, after the semilocal runs in VASP 6.6.1, with our own scripts for the search, the relaxations and the size correction", "known_error": "As it's run here, against 18 measured levels of s and p elements on a site (13 in Si or Ge), this method was 0.08 eV off on average, or 9% of the gap (36% at worst), and mostly too high, where guessing mid-gap is 32% off. That passed our mark. The tests of the method as it's run here weren't blind: the calculation, and our rules for which values count, were refined after results on those cases had been seen, though nothing was fitted to them. Any level at which the 4f shell of Gd gains or loses an electron is missing, and so is any charge that needs one."}, "values": {"host_band_gap_eV": 1.48, "stable_charges": [0], "transition_levels": []}}, "DD-RSH-CAM": {"method": {"name": "DD-RSH-CAM supercell at one k-point, with the atoms relaxed from where r²SCAN left them after a search in PBEsol, and corrected for its size, with r²SCAN's changes of energy in a larger supercell of 128 atoms at four k-points, with the 4f electrons of Gd held in the core, as many as Gd³⁺ has", "program": "Our DFT code, after the semilocal runs in VASP 6.6.1, with our own scripts for the search, the relaxations and the size correction", "known_error": "As it's run here, against 16 measured levels of s and p elements on a site (13 in Si or Ge), this method was 0.10 eV off on average, or 10% of the gap (42% at worst), and mostly too high, where guessing mid-gap is 31% off. That passed our mark. It gave no value for 2 more. The tests of the method as it's run here weren't blind: the calculation, and our rules for which values count, were refined after results on those cases had been seen, though nothing was fitted to them. Any level at which the 4f shell of Gd gains or loses an electron is missing, and so is any charge that needs one."}, "values": {"host_band_gap_eV": 1.71, "stable_charges": [0], "transition_levels": []}}}, "agreement": "The functionals r²SCAN, HSE06 and DD-RSH-CAM agree that this defect stays neutral, with no donor or acceptor level. These results aren't independent: the hybrids start from r²SCAN's structures and spins, or from each other's, and try no other charge, and r²SCAN takes HSE06's band edges.", "formation_energy_from_the_elements_in_mid_gap": {"about": "The guest comes from its element at 0 K, and any atom that it replaces returns to its own, so no compound limits their chemical potentials. The Fermi level is in the middle of HSE06's gap, and each method has its own lowest charge there. The elements have r²SCAN's structures and magnetic orders in each method, but for weak moments and moves worth under 0.05 eV, and any change that r²SCAN found in a larger supercell is added in each. Unless it's noted otherwise, the r²SCAN and rev-vdW-DF2 values are VASP's, shifted by our DFT code's difference from it on single points in r²SCAN. The HSE06 value comes from the same code and supercells as its levels, with no dispersion forces. The rev-vdW-DF2 value comes from single points in VASP on r²SCAN's structures and spins, at each charge within 0.5 eV of the lowest in r²SCAN. HSE06's and rev-vdW-DF2's formation energies haven't been checked against measurements. The 4f electrons of Gd are held in the core, in the metal too, which may move all these values alike by some tenths of an eV.", "r²SCAN": {"program": "VASP, shifted towards our DFT code", "charge": 0, "energy_eV": -0.29}, "HSE06": {"program": "our DFT code", "charge": 0, "energy_eV": -0.15, "by_charge_with_fermi_level_at_valence_band_top_eV": {"0": -0.15}}, "rev-vdW-DF2": {"program": "VASP, shifted towards our DFT code", "charge": 0, "energy_eV": 0.08}, "agreement": {"on_the_sign": "too near zero to tell", "spread_eV": 0.37, "spread_as_percent_of_the_mean_size": 213}}, "explaining_quantities": {"about": "These are for the first supercell, and the charges that came out stable, except those whose energy is only an estimate. Each functional relaxes from the last one's structure, and stops once it's predicted to gain under 8 meV more (16 in r²SCAN, after its first step), so distances may be a few hundredths of an Å off its own minimum, or still the last one's. One k-point can split bonds that should be equal, by as much as 6% for a soft centre in a narrow gap, and so a splitting of that size doesn't show a real distortion. A guest's move off its site may be false too. Orbitals are Kohn–Sham ones at the supercell's one k-point, which misses the band edges, and count from that functional's own valence-band top with no correction for the cell's charge, so they aren't transition levels. The nearest atoms needn't all be bonded.", "host_band_edges_on_r²SCAN's_structure_with_the_mean_potentials_aligned": {"r²SCAN": {"valence_band_top_eV": 0.0, "conduction_band_bottom_eV": 1.06}, "HSE06": {"valence_band_top_eV": -0.17, "conduction_band_bottom_eV": 1.31}}, "host_static_permittivity_in_r²SCAN_principal_values": [13.1, 13.1, 13.1], "r²SCAN": {"moments_and_shares": "within VASP's atomic spheres", "nearest_atoms_of_the_replaced_atom_Å": {"As": [2.45, 2.46, 2.46, 2.46]}, "by_charge": {"0": {"no_atom_moved_in_this_functional": true, "nearest_atoms_Å": {"As": [2.7, 2.7, 2.7, 2.75]}, "guest_off_its_site_Å": 0.17, "largest_move_of_a_host_atom_Å": 0.32, "the_cell's_moment_μB": 0, "highest_filled_orbital": {"eV": -0.23, "percent_on_the_guest": 6}, "lowest_empty_orbital": {"eV": 1.59, "percent_on_the_guest": 1}}}}, "HSE06": {"moments_and_shares": "Hirshfeld's and Voronoi's, in our DFT code", "nearest_atoms_of_the_replaced_atom_Å": {"As": [2.45, 2.46, 2.46, 2.46]}, "by_charge": {"0": {"nearest_atoms_Å": {"As": [2.73, 2.73, 2.73, 2.77]}, "guest_off_its_site_Å": 0.17, "largest_move_of_a_host_atom_Å": 0.34, "the_cell's_moment_μB": 0, "highest_filled_orbital": {"eV": -0.26, "percent_on_the_guest": 3}, "lowest_empty_orbital": {"eV": 2.0, "percent_on_the_guest": 1}}}}, "DD-RSH-CAM": {"moments_and_shares": "Hirshfeld's and Voronoi's, in our DFT code", "nearest_atoms_of_the_replaced_atom_Å": {"As": [2.46, 2.46, 2.46, 2.46]}, "by_charge": {"0": {"nearest_atoms_Å": {"As": [2.73, 2.73, 2.73, 2.77]}, "guest_off_its_site_Å": 0.18, "largest_move_of_a_host_atom_Å": 0.35, "the_cell's_moment_μB": 0, "highest_filled_orbital": {"eV": -0.25, "percent_on_the_guest": 3}, "lowest_empty_orbital": {"eV": 2.1, "percent_on_the_guest": 1}}}}}, "structure": {"host": {"relaxed_in": "r²SCAN", "relaxed_by": "our DFT code", "cell": {"a": 11.34}, "sites": [["Ga", "4a", 0, 0, 0], ["Ga", "24g", 0.0002, 0.25, 0.25], ["Al", "4b", 0.5, 0.5, 0.5], ["As", "16e", 0.3751, 0.3751, 0.3751], ["As", "16e", 0.875, 0.875, 0.875]], "starting_structure": "an ordered model of a disordered alloy, made by putting other elements into a structure from the Materials Project or the Crystallography Open Database and relaxing it with the learned potential PET-OMat"}, "defect_in_r²SCAN": {"supercell_vectors_Å": [[0.0, 11.34, 0.0], [-11.34, 0.0, 0.0], [0.0, 0.0, 11.34]], "the_16_nearest_atoms_from_the_guest_by_charge_Å": {"0": [["As", 1.69, -1.49, 1.49], ["As", -1.5, -1.46, -1.72], ["As", -1.49, 1.72, 1.46], ["As", 1.57, 1.6, -1.59], ["Al", 0.09, -2.78, 2.79], ["Ga", -2.81, -2.77, -0.13], ["Ga", -2.8, 0.13, 2.78], ["Ga", 2.97, -2.77, -0.12], ["Ga", 2.97, 0.12, 2.78], ["Ga", 0.08, -2.78, -3.0], ["Ga", 0.08, 3.0, 2.79], ["Ga", -2.82, 0.12, -3.01], ["Ga", -2.81, 3.01, -0.11], ["Al", 0.08, 2.95, -2.94], ["Ga", 2.93, 0.12, -2.96], ["Ga", 2.93, 2.97, -0.11]]}}}, "notes": {"on all the methods": ["Charges from +2 to −2 were calculated, in a supercell of 64 atoms whose images lie 11.3 Å apart. There, at one mean-value k-point, away from Γ, VASP relaxed 44 defect structures with PBEsol, and then, with r²SCAN, the best at each charge that the defect held. A relaxation stops, often at its first step in the second functional, once it is predicted to gain under 4 meV more in the first or 8 meV in the second (16 after its first step), and that gain is counted. One that runs out of steps may have up to 50 meV left. The size correction (after Kumagai and Oba) uses a static permittivity of 13.1. Of the structures in PBEsol, 4 began from random distortions on the reported site, at a charge of 0. Where PBEsol left other forms near the best there, the lowest few were relaxed in r²SCAN too. Last, two in PBEsol began from the best structure of a nearby charge. That stage found no clearly lower state that is counted. Since the first supercell's size can decide between close structures, one more of them, at a charge of 0, was relaxed in r²SCAN in a larger one too. No clearly lower state came of that. Each of two sites of Ga had its own search through the charges. The numbers here are for the site Ga2, on which the defect costs least in r²SCAN, to within 0.1 eV, in mid-gap.", "The 4f electrons of Gd are held in the core, so any band edge, level or trapping that they would bring is left out.", "The levels on the other site are only for information, and are from r²SCAN's energies in the first supercell, counted from HSE06's valence-band top. On Ga1 it costs 0.16 eV more in mid-gap, and has no level in the gap.", "An electron that might trap itself beside it wasn't sought.", "Only the nearest neighbours are listed, so longer bonds may be left out.", "An element's sites are numbered in the order in which the structure lists them.", "Every value leaves out spin–orbit coupling, which in r²SCAN narrows the host's gap by 0.10 eV (10%).", "The host was relaxed with its symmetry kept. On a coarser k-mesh that both codes took, VASP's gap with the supercell's PAW files differs from our DFT code's in HSE06 by −0.015 eV (−1.0%), and in DD-RSH-CAM by −0.066 eV (−3.8%). The conduction-band bottom is set by our DFT code's gap, so depths below it from VASP's cells would change by as much against VASP's own.", "DD-RSH-CAM's share of exact exchange comes from the electronic permittivity in r²SCAN, and wasn't made self-consistent. Fitted to the screening in the random-phase approximation on r²SCAN's bands, its inverse range is 1.20 Å⁻¹.", "The search can still miss a lower structure. In 91 settled defects of a random sample, twelve further random starting structures at each charge that they held lowered the least energy at some Fermi level by over 0.1 eV in 11, in r²SCAN's first supercell. The median of those falls was 0.4 eV (17% of the gap), and the largest 1.9 eV. Counting unstable charges too, 27 of 424 states fell by over 0.1 eV. This record's values include no such further random structures.", "To scale any error here, 0.1 eV is 6.7% of this crystal's gap in HSE06. The tests and other runs of ours that the methods' notes cite mostly used earlier builds of the programs."], "on r²SCAN": ["Aligned by the mean electrostatic potential, HSE06's valence-band top lies 0.17 eV below r²SCAN's, and its conduction-band bottom 0.25 eV above r²SCAN's, whose gap is 1.06 eV with the supercell's settings. Unless it is said below, a deep level stays put while those edges move, so its depth changes by that edge's shift.", "With r²SCAN, VASP also relaxed the states that are stable or nearly so in a larger supercell, of 128 atoms whose images lie 16.0 Å apart, and corrected them likewise. That changed their energies by +0.04 eV at 0. In that cell they and the perfect crystal were last relaxed with four k-points in place of one, which by itself changed their energies by up to 0.03 eV. The results include those changes, while the structures are the first cell's. Any other charge takes the change of the nearest one that was repeated. Counting from the valence-band top, the first cell alone gave no level in the gap.", "The defect is neutral at every Fermi level, with no level in the gap. No positive state was found to be stable in the gap (though the crossing (+2/0) lies only 0.37 eV inside the valence band).", "At a charge of 0, it has 4 As at 2.70 to 2.75 Å, where Ga had 4 As at 2.46 Å.", "At a charge of +2 it or the atoms near it can rearrange, but the best such structure that was found misses being stable by 0.75 eV where it comes nearest: it has 4 As at 2.73 to 2.84 Å, where Ga had 4 As at 2.46 Å, and lies 0.7 Å off the site.", "These energies put the crystal 2 meV per atom above its competing phases of other formulas, which is within the functional's error, so it is taken as level with them, which narrows the chemical potentials' range or fixes them.", "The chemical potentials rest on energies at 0 K in r²SCAN, by our DFT code, of the elements, the host and any competing phases, each relaxed within its symmetry and searched for lower magnetic states in small cells. Those phases were picked from lists of known and predicted crystals by earlier calculations and learned potentials' estimates, so one may have been missed. Unmeasured cells that seem to be only the host with a little of the guest weren't counted.", "The formation energy depends only on the difference between the two chemical potentials, and other pairs may give the same.", "In our DFT code's runs too the 4f electrons of Gd were held in the core, which can put a potential that is counted from the metal some tenths of an eV off."], "on HSE06": ["Our DFT code then relaxed the perfect cell and two of the defect's structures in HSE06, on the same lattice. The perfect cell's atoms hardly moved. The valence-band top and the gap of 1.48 eV are HSE06's by our DFT code for the crystal's own cell, whose atoms were relaxed likewise, but on a k-mesh and with its symmetry kept. That hardly changed the gap.", "At each structure's end our DFT code searched for a lower electronic state, with the net spin free. The atoms were held in that search, so it can miss a state that is lower only once they have moved. For the states that count it found none more than 0.03 eV lower.", "With r²SCAN, VASP also relaxed the states that are stable or nearly so in a larger supercell, of 128 atoms whose images lie 16.0 Å apart, and corrected them likewise. That changed their energies by +0.04 eV at 0. In that cell they and the perfect crystal were last relaxed with four k-points in place of one, which by itself changed their energies by up to 0.03 eV. HSE06 wasn't run in that cell, and its energies at those charges are given the same changes. Any other charge takes the change of the nearest one that was repeated.", "The defect is neutral at every Fermi level, with no level found in the gap. No positive state was found to be stable in the gap (though the crossing (+2/0) lies only 0.29 eV inside the valence band). No negative state was found to be stable in the gap.", "Counting from the valence-band top, the study from r²SCAN's energies, in the same gap, has no level in the gap.", "At a charge of 0, it has 4 As at 2.73 to 2.77 Å, where Ga had 4 As at 2.46 Å.", "At a charge of +2 it can rearrange, but the best such structure that was found misses being stable by 0.58 eV where it comes nearest: it has 4 As at 2.75 to 2.85 Å, where Ga had 4 As at 2.46 Å, and lies 0.7 Å off the site.", "The defect's own relaxation in HSE06 gained 0.01 eV at +2 and 0.01 eV at 0."], "on DD-RSH-CAM": ["Our DFT code then relaxed the perfect cell and two of the defect's structures in DD-RSH-CAM, on the same lattice. The perfect cell's atoms moved by up to 0.01 Å, which gained 0.00 eV, and the defect's structures were given the same moves beforehand. The valence-band top and the gap of 1.71 eV are DD-RSH-CAM's by our DFT code for the crystal's own cell, whose atoms were relaxed likewise, but on a k-mesh and with its symmetry kept. That hardly changed the gap. DD-RSH-CAM's share of exact exchange falls from 100% at short range to 9% at long range, which is the inverse of the crystal's electronic permittivity, and is half way between at 0.4 Å.", "At each structure's end our DFT code searched for a lower electronic state, with the net spin free. The atoms were held in that search, so it can miss a state that is lower only once they have moved. For the states that count it found none more than 0.03 eV lower.", "With r²SCAN, VASP also relaxed the states that are stable or nearly so in a larger supercell, of 128 atoms whose images lie 16.0 Å apart, and corrected them likewise. That changed their energies by +0.04 eV at 0. In that cell they and the perfect crystal were last relaxed with four k-points in place of one, which by itself changed their energies by up to 0.03 eV. DD-RSH-CAM wasn't run in that cell, and its energies at those charges are given the same changes. Any other charge takes the change of the nearest one that was repeated.", "The defect is neutral at every Fermi level, with no level found in the gap. No positive state was found to be stable in the gap (though the crossing (+2/0) lies only 0.19 eV inside the valence band). No negative state was found to be stable in the gap.", "Counting from the valence-band top, the study from r²SCAN's energies, in HSE06's gap of 1.5 eV, has no level in the gap.", "At a charge of 0, it has 4 As at 2.73 to 2.77 Å, where Ga had 4 As at 2.46 Å.", "At a charge of +2 it can rearrange, but the best such structure that was found misses being stable by 0.38 eV where it comes nearest: it has 4 As at 2.75 to 2.85 Å, where Ga had 4 As at 2.46 Å, and lies 0.7 Å off the site.", "The defect's own relaxation in DD-RSH-CAM gained 0.02 eV at +2 and 0.00 eV at 0."]}, "run_times": ["HSE06 single point, with a search for lower states, in our DFT code (64 atoms): 465 s on 8 vCPUs (AMD EPYC).", "HSE06 relaxation, with a search for lower states, in our DFT code, 3 runs (64 atoms): 202 to 683 s each on 8 vCPUs (AMD EPYC, Intel Xeon).", "HSE06 band edges of the host in our DFT code, 2 runs (16 atoms): 27 to 123 s each on 16 vCPUs (AMD EPYC, Intel Xeon).", "HSE06 relaxation of the host's own cell in our DFT code (16 atoms): 37 s on 16 vCPUs (Intel Xeon).", "DD-RSH-CAM single point, with a search for lower states, in our DFT code (64 atoms): 553 s on 8 vCPUs (AMD EPYC).", "DD-RSH-CAM relaxation, with a search for lower states, in our DFT code, 3 runs (64 atoms): 361 to 1,922 s each on 8 vCPUs (AMD EPYC, Intel Xeon).", "DD-RSH-CAM band edges of the host in our DFT code, 2 runs (16 atoms): 35 to 44 s each on 16 vCPUs (AMD EPYC).", "DD-RSH-CAM relaxation of the host's own cell in our DFT code (16 atoms): 61 s on 8 vCPUs (AMD EPYC).", "HSE06 single point of a reference in our DFT code, 2 runs (2 to 4 atoms): 19 to 39 s each on 8 vCPUs (AMD EPYC).", "r²SCAN single point, with a search for lower states, in our DFT code, 2 runs (64 atoms): 84 to 197 s each on 8 vCPUs (Intel Xeon).", "r²SCAN single point of a reference in our DFT code, 2 runs (2 to 4 atoms): 4 s each on 8 vCPUs (AMD EPYC)."]}